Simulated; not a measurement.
{"formula": "Cu3VTe2Se2", "space_group": "Cmm2", "property": "band gap under pressure", "method": {"name": "r²SCAN, from cells of slightly less and more volume with the shape and atoms relaxed, at 0 K", "program": "dft", "known_error": "In our tests of r²SCAN on nine mostly stiff crystals without moments, the gap's dE/d ln V was on average 1.0 eV from the measured one and its dE/dP 7 meV per GPa, though a soft crystal's error per GPa can be many times that."}, "notes": ["The slopes leave out spin–orbit coupling, which can change them.", "The remaining notes are on the crystal's structure and ground state.", "r²SCAN puts Cu's and Ag's filled d levels too high, so such a compound's gap is typically 0.6 to 1.1 eV too narrow, and can close."], "caution": "Some of these results are doubtful; see the notes after them.", "structure": {"cell": {"a": 8.005, "b": 8.27, "c": 5.734}, "sites": [["Cu", "2a", 0, 0, 0], ["Cu", "4c", 0.25, 0.25, 0.4843], ["V", "2a", 0, 0, 0.4897], ["Te", "4d", 0.2613, 0, 0.7469], ["Se", "4e", 0, 0.2317, 0.2541]], "relaxed_in": "r²SCAN", "starting_structure": "a calculated one from the Materials Project"}, "values": {"gap_slope_with_pressure_meV_per_GPa": -7.8, "gap_slope_with_log_volume_eV": 0.29, "least_direct_gap_slope_with_log_volume_eV": -0.21, "hydrostatic_bulk_modulus_GPa": 36.9}, "ground_state": {"method": "r²SCAN", "program": "dft", "energy_above_hull_meV_per_atom": 2, "band_gap_eV": 0.7, "band_gap_with_spin_orbit_eV": 0.65, "magnetic_order": "none"}, "notes_on_the_results": {"notes": ["With 2% less and more volume (steps of 0.02 in ln V), and the shape and atoms relaxed, the pressure changes by +0.77 and −0.71 GPa, which is a bulk modulus of 36.9 GPa. Each 1% of volume changes a by 0.28%, b by 0.37% and c by 0.35%.", "The r²SCAN gap changes by −7 meV when squeezed and by +5 meV when stretched, so dE/d ln V is 0.29 eV and dE/dP is −7.8 meV per GPa.", "The least direct gap changes by +3 meV when squeezed and by −5 meV when stretched, so its dE/d ln V is −0.21 eV and its dE/dP is 5.6 meV per GPa.", "A slope of under 1 eV in the volume is within the method's error, so even its sign is unsure."]}, "run_times": {"this_property": ["r²SCAN relaxation in a fixed cell, 6 runs (8 atoms, 200 k-points): from 11 s (1 step) to 35 s (4 steps) on 16 vCPUs (AMD EPYC), summing to 2.0 min.", "r²SCAN single point with band energies, 3 runs (8 atoms, 128 k-points, bands at 36 k-points): 22 to 26 s each on 4 vCPUs (AMD EPYC), summing to 72 s.", "Together these used 37 vCPU-minutes."]}}